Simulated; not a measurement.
{"formula": "LuBi2O4Br", "space_group": "P4/mmm", "property": "infrared spectrum", "method": {"name": "r²SCAN, from the harmonic vibrations at Γ and the Born charges", "program": "dft", "known_error": "In our tests of r²SCAN on 200 measured infrared and Raman lines of 41 crystals, half of the frequencies were within 1.6% and nine in ten within 7%, soft ones worst, but no intensity was compared with a measurement."}, "notes": ["By symmetry, the optical modes are 2A1g + B1g + 3Eg, seen in Raman spectra alone; 3A2u + 4Eu, seen in infrared spectra alone; and B2u, seen in neither.", "Only a few kinds of bond are examined in naming a mode's motion, so it may also stretch others.", "The lines are at their harmonic, transverse frequencies. Stability away from Γ wasn't calculated. Intensities are areas, averaged over directions and for a mole of the formula as it's written. A relative one has the largest as 100, and is null where symmetry forbids the line. Brackets give the direction of the field that is absorbed. Only the main shares of the kinetic energy are given.", "The values leave out spin–orbit coupling.", "The remaining notes are on the crystal's structure and ground state.", "The gap in r²SCAN is typically 20 to 30% too narrow, by our tests.", "With spin–orbit coupling a gap in r²SCAN is usually too narrow, so it needn't be nearer the real one than the gap without."], "values": {"infrared_active_lines": 7, "strongest_line_cm-1": 264, "its_intensity_km_per_mol": 4231, "total_intensity_km_per_mol": 6789, "highest_polar_longitudinal_frequency_cm-1": 548, "lines": [{"frequency_cm-1": 58, "symmetry": "Eg", "relative_intensity": null, "raman_active": true, "kinetic_energy": "Bi 95%"}, {"frequency_cm-1": 72, "symmetry": "Eu (⊥ c)", "relative_intensity": 5, "raman_active": false, "kinetic_energy": "Br 89%"}, {"frequency_cm-1": 78, "symmetry": "A2u (∥ c)", "relative_intensity": 4, "raman_active": false, "kinetic_energy": "Br 85%"}, {"frequency_cm-1": 102, "symmetry": "Eu (⊥ c)", "relative_intensity": 0, "raman_active": false, "kinetic_energy": "Lu 69%, Bi 30%"}, {"frequency_cm-1": 127, "symmetry": "A1g", "relative_intensity": null, "raman_active": true, "kinetic_energy": "Bi 96%"}, {"frequency_cm-1": 189, "symmetry": "A2u (∥ c)", "relative_intensity": 0, "raman_active": false, "kinetic_energy": "Lu 62%, Bi 35%"}, {"frequency_cm-1": 264, "symmetry": "Eu (⊥ c)", "relative_intensity": 100, "raman_active": false, "kinetic_energy": "O 91%", "motion": "stretches Lu–O"}, {"frequency_cm-1": 273, "symmetry": "Eg", "relative_intensity": null, "raman_active": true, "kinetic_energy": "O 95%", "motion": "stretches Bi–O and Lu–O"}, {"frequency_cm-1": 306, "symmetry": "B2u", "relative_intensity": null, "raman_active": false, "kinetic_energy": "O 100%", "motion": "stretches Lu–O and Bi–O"}, {"frequency_cm-1": 417, "symmetry": "A2u (∥ c)", "relative_intensity": 31, "raman_active": false, "kinetic_energy": "O 91%", "motion": "stretches Lu–O and Bi–O"}, {"frequency_cm-1": 446, "symmetry": "B1g", "relative_intensity": null, "raman_active": true, "kinetic_energy": "O 100%", "motion": "stretches Lu–O and Bi–O"}, {"frequency_cm-1": 470, "symmetry": "Eg", "relative_intensity": null, "raman_active": true, "kinetic_energy": "O 100%", "motion": "stretches Bi–O and Lu–O"}, {"frequency_cm-1": 473, "symmetry": "Eu (⊥ c)", "relative_intensity": 20, "raman_active": false, "kinetic_energy": "O 100%", "motion": "stretches Bi–O"}, {"frequency_cm-1": 554, "symmetry": "A1g", "relative_intensity": null, "raman_active": true, "kinetic_energy": "O 96%", "motion": "stretches Lu–O and Bi–O"}]}, "structure": {"cell": {"a": 3.848, "c": 9.24}, "sites": [["Lu", "1a", 0, 0, 0], ["Bi", "2h", 0.5, 0.5, 0.2662], ["O", "4i", 0, 0.5, 0.1453], ["Br", "1b", 0, 0, 0.5]], "relaxed_in": "r²SCAN", "starting_structure": "a measured one from the Crystallography Open Database"}, "ground_state": {"method": "r²SCAN", "program": "dft", "energy_above_hull_meV_per_atom": 0, "magnetic_order": "none"}, "notes_on_the_results": {"notes": ["The Born charges, as means over directions and each element's atoms, are 4.14 for Lu, 4.29 for Bi, −2.72 for O and −1.86 for Br. A line's dipole needn't follow from the mean Born charges, since their principal values run from 2.85 to 5.01 for Bi and from −3.80 to −2.14 for O."]}, "run_times": {"this_property": ["r²SCAN DFPT Γ-point phonons, permittivity and Born charges with their ground state (8 atoms, 100 k-points, further k-points of its own for the field's response): 22 s on 16 vCPUs (AMD EPYC)."]}}